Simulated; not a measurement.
{"material": "amorphous Al₀.₉Ho₀.₁O₁.₅ on Si", "family": "amorphous insulators on silicon, germanium and other cubic channels", "design": {"channel": "Si", "host": "Al", "guest": "Ho", "share": 0.1, "nitrogen": 0}, "what": "one cell of amorphous Al₀.₉Ho₀.₁O₁.₅", "formula": "Al43Ho5O72", "method": "Quenched from the melt with the learned potential PET-MAD, which also gave the vibrations, and relaxed with its cell in r²SCAN (our DFT code). The gap with vibrations is from one snapshot, so its difference from the gap at rest is noisy. A gap is at Γ. It passes over one filled level for every 20 anions, and up to as many empty ones that are spread over fewer than ten atoms. Our DFT code is version 0.2.0, and VASP is version 6.6.1, in our patched build r10. PET-MAD gives forces in two ways, as the gradient of its energy and by a quicker direct prediction, which needn't agree with it. This cell was quenched with the gradient, and the glasses in the method's own check against measurements with the direct forces. The optical permittivity is from r²SCAN in VASP.", "check_against_measurements": {"summary": "This method failed its check, against internal photoemission from one group on 12 channels and photoemission from seven groups on silicon. Between channels, a change in the insulator's conduction edge over the channel's valence edge was 0.68 eV off (root mean square), where 0.5 was allowed and predicting no change gives 0.70. A change of insulator was 0.69 eV off for electrons, against 0.64, and 0.87 for holes, against 0.92. Without silica, both were about twice as far off as predicting no change. Against internal photoemission, the conduction edges of insulators other than silica lay 0.5 eV too low on silicon, on average, and 0.5 eV too high on germanium. Barriers for holes were 0.7 eV too high on average, and Al₂O₃'s and HfO₂'s on silicon 0.9 to 2.3 eV too high. Nine of the alloy channels weren't compared, SiGe among them. The channel's gap, which the barrier for electrons subtracts, is unchecked, as are the density, the permittivity and the bonds.", "properties": {}}, "known_limit": "Where our DFT code holds a lanthanide's 4f shell in the core, it uses pslibrary's PAW files with an added f projector. That projector was set by agreement with VASP, so a repeat in VASP isn't wholly independent.", "caveats": ["The learned potential treated Ho as Y. DFT has Ho with its 4f shell in the core, so the edges leave out any 4f levels.", "By our own rule, a cell is partly crystallised if its cations' strongest Bragg peak is over half a perfect crystal's. Glassy ones have 0.15 to 0.4 of it, and some lie between.", "The hybrid's gaps of these glasses can miss those of real films by about 2 eV either way. Silica's is 9.9 eV against a measured 8.9 (Afanas'ev and Stesmans, 2000)."], "quench_ps": 13.8, "partly_crystallised": false, "density_g_cm3": 3.592, "optical_permittivity_zz": 2.749, "gap_ev": {"r2scan": 4.366, "hse06": 5.441, "dielectric_dependent_pbe0": 7.314, "dielectric_dependent_pbe0_with_vibrations": 7.105}, "cations": {"Al": {"anions_around": 4.419, "median_bond_angstrom": 1.797}, "Ho": {"anions_around": 6.8, "median_bond_angstrom": 2.264}}, "largest_force_left_ev_angstrom": 0.018, "structure_from_learned_potential": {"lattice_angstrom": [[11.357, 0.0, 0.0], [0.0, 11.357, 0.0], [0.0, 0.0, 11.357]], "sites_fractional": [["Al", 0.9898, 0.3713, 0.4315], ["O", 0.2935, 0.6044, 0.4761], ["Al", 0.0667, 0.1756, 0.6166], ["O", 0.6189, 0.6592, 0.8933], ["O", 0.5013, 0.0774, 0.9142], ["O", 0.1323, 0.8163, 0.8819], ["O", 0.9816, 0.7765, 0.0803], ["Al", 0.9214, 0.2906, 0.2189], ["O", 0.4476, 0.5516, 0.3148], ["Al", 0.7941, 0.7398, 0.6221], ["O", 0.7409, 0.0374, 0.6398], ["Ho", 0.9159, 0.4972, 0.7532], ["O", 0.3318, 0.477, 0.6755], ["O", 0.3227, 0.6285, 0.8668], ["Al", 0.4844, 0.2197, 0.4255], ["O", 0.9525, 0.1343, 0.2368], ["O", 0.7354, 0.6779, 0.4979], ["O", 0.9596, 0.6547, 0.8608], ["O", 0.7531, 0.8813, 0.9109], ["O", 0.0408, 0.7166, 0.4462], ["O", 0.6473, 0.1345, 0.4745], ["O", 0.7435, 0.5605, 0.6881], ["O", 0.1716, 0.7474, 0.6681], ["O", 0.7857, 0.6819, 0.084], ["O", 0.8083, 0.9859, 0.3701], ["Al", 0.6632, 0.5352, 0.8185], ["Al", 0.0832, 0.4422, 0.1348], ["O", 0.811, 0.3329, 0.1141], ["Al", 0.129, 0.8075, 0.0389], ["Al", 0.2496, 0.2169, 0.7978], ["Al", 0.0182, 0.6029, 0.5491], ["Ho", 0.137, 0.1431, 0.0776], ["Al", 0.9187, 0.6521, 0.0064], ["O", 0.602, 0.4321, 0.1683], ["O", 0.3282, 0.3265, 0.8753], ["O", 0.8128, 0.9553, 0.1279], ["Al", 0.5668, 0.3633, 0.6482], ["Al", 0.94, 0.8447, 0.4144], ["O", 0.5434, 0.504, 0.5524], ["O", 0.6213, 0.2375, 0.7486], ["O", 0.3434, 0.1226, 0.7276], ["Al", 0.7191, 0.2733, 0.4362], ["Al", 0.5733, 0.4623, 0.3163], ["O", 0.9541, 0.0586, 0.9409], ["Al", 0.0388, 0.7596, 0.7637], ["O", 0.4363, 0.0865, 0.3456], ["O", 0.3323, 0.2243, 0.1138], ["O", 0.7736, 0.4816, 0.9164], ["Al", 0.8106, 0.0006, 0.9772], ["O", 0.0527, 0.945, 0.3866], ["Al", 0.8482, 0.8056, 0.1542], ["O", 0.4185, 0.7281, 0.6413], ["O", 0.6956, 0.1618, 0.2084], ["O", 0.5884, 0.3163, 0.3624], ["Al", 0.7134, 0.9835, 0.4904], ["Al", 0.4091, 0.582, 0.579], ["Al", 0.8992, 0.1773, 0.8495], ["Al", 0.3198, 0.6035, 0.0404], ["Al", 0.8865, 0.9892, 0.6679], ["Al", 0.2757, 0.0105, 0.6448], ["O", 0.8517, 0.3025, 0.3651], ["O", 0.0857, 0.527, 0.6736], ["Al", 0.7157, 0.5186, 0.5307], ["Al", 0.0583, 0.0952, 0.356], ["Al", 0.3292, 0.1764, 0.2636], ["O", 0.3878, 0.8143, 0.3385], ["O", 0.8515, 0.766, 0.3047], ["O", 0.7109, 0.3603, 0.5662], ["O", 0.674, 0.797, 0.6955], ["O", 0.5365, 0.4534, 0.7811], ["O", 0.1585, 0.2857, 0.6853], ["O", 0.8574, 0.8765, 0.5521], ["O", 0.4992, 0.852, 0.819], ["O", 0.6149, 0.7114, 0.2534], ["O", 0.5148, 0.0053, 0.6664], ["O", 0.5655, 0.2782, 0.0088], ["O", 0.9143, 0.4861, 0.5189], ["O", 0.3589, 0.2961, 0.3582], ["Ho", 0.6087, 0.6002, 0.0751], ["Al", 0.6609, 0.2919, 0.1349], ["O", 0.9803, 0.9113, 0.7631], ["Al", 0.6071, 0.181, 0.893], ["Al", 0.4346, 0.998, 0.8061], ["Al", 0.4102, 0.3195, 0.0146], ["O", 0.2303, 0.477, 0.1449], ["O", 0.0276, 0.3036, 0.0837], ["Ho", 0.2705, 0.4663, 0.3375], ["Al", 0.191, 0.4288, 0.6253], ["O", 0.3309, 0.9445, 0.5178], ["O", 0.936, 0.6891, 0.6535], ["O", 0.9742, 0.5142, 0.0509], ["O", 0.1378, 0.4229, 0.4786], ["O", 0.1383, 0.9606, 0.0437], ["O", 0.9376, 0.1401, 0.7019], ["O", 0.032, 0.2109, 0.4684], ["O", 0.4889, 0.2466, 0.5766], ["O", 0.3016, 0.9145, 0.7666], ["Al", 0.6403, 0.8049, 0.8497], ["Al", 0.0862, 0.9759, 0.8829], ["O", 0.438, 0.6797, 0.1116], ["O", 0.0269, 0.4028, 0.2781], ["Al", 0.3849, 0.4804, 0.8329], ["O", 0.4191, 0.4782, 0.9971], ["Al", 0.8063, 0.0639, 0.24], ["O", 0.1855, 0.1268, 0.2725], ["Al", 0.7303, 0.6735, 0.3454], ["Al", 0.2992, 0.7555, 0.7669], ["Al", 0.8836, 0.3953, 0.9946], ["Al", 0.6017, 0.1299, 0.6357], ["O", 0.9305, 0.3258, 0.8629], ["O", 0.7084, 0.5186, 0.3663], ["O", 0.1328, 0.0418, 0.6113], ["O", 0.7573, 0.1387, 0.9177], ["O", 0.1569, 0.123, 0.8781], ["Al", 0.5316, 0.8482, 0.647], ["Ho", 0.2232, 0.785, 0.4779], ["O", 0.208, 0.6941, 0.0883], ["Al", 0.4593, 0.7019, 0.2623], ["Al", 0.4433, 0.9401, 0.4114], ["O", 0.5787, 0.8962, 0.4843]]}, "structure_after_r2scan": {"lattice_angstrom": [[11.034, -0.022, -0.032], [-0.022, 11.285, 0.154], [-0.032, 0.154, 11.647]], "sites_fractional": [["Al", 0.9882, 0.3773, 0.4263], ["O", 0.2954, 0.5963, 0.48], ["Al", 0.0606, 0.1876, 0.612], ["O", 0.6135, 0.652, 0.8909], ["O", 0.483, 0.0845, 0.9011], ["O", 0.1337, 0.8174, 0.8888], ["O", 0.9796, 0.7799, 0.0789], ["Al", 0.9243, 0.2912, 0.22], ["O", 0.447, 0.553, 0.3145], ["Al", 0.7974, 0.7529, 0.6193], ["O", 0.7572, 0.0414, 0.63], ["Ho", 0.9219, 0.5005, 0.7695], ["O", 0.3328, 0.4793, 0.6794], ["O", 0.3241, 0.6288, 0.8665], ["Al", 0.4829, 0.2193, 0.4302], ["O", 0.9461, 0.1342, 0.2392], ["O", 0.7417, 0.6792, 0.5026], ["O", 0.9616, 0.657, 0.866], ["O", 0.7312, 0.8804, 0.9194], ["O", 0.0416, 0.7185, 0.4536], ["O", 0.6483, 0.1348, 0.4723], ["O", 0.7474, 0.5406, 0.694], ["O", 0.1761, 0.7474, 0.6752], ["O", 0.7854, 0.6773, 0.0861], ["O", 0.8053, 0.9793, 0.3648], ["Al", 0.664, 0.5276, 0.822], ["Al", 0.0911, 0.4426, 0.1349], ["O", 0.8112, 0.3294, 0.116], ["Al", 0.1322, 0.8074, 0.041], ["Al", 0.2505, 0.2178, 0.7936], ["Al", 0.0092, 0.605, 0.554], ["Ho", 0.145, 0.1422, 0.0745], ["Al", 0.9204, 0.6528, 0.0088], ["O", 0.5997, 0.4295, 0.1681], ["O", 0.3251, 0.3263, 0.876], ["O", 0.8085, 0.953, 0.1273], ["Al", 0.572, 0.3636, 0.6494], ["Al", 0.942, 0.8473, 0.4101], ["O", 0.5498, 0.5041, 0.5595], ["O", 0.628, 0.2356, 0.7474], ["O", 0.3297, 0.124, 0.7077], ["Al", 0.7202, 0.2756, 0.4348], ["Al", 0.5754, 0.463, 0.3121], ["O", 0.9532, 0.0531, 0.9406], ["Al", 0.0431, 0.7617, 0.7691], ["O", 0.4342, 0.0876, 0.3496], ["O", 0.3358, 0.2236, 0.1151], ["O", 0.7751, 0.4804, 0.9242], ["Al", 0.8052, 0.9953, 0.9776], ["O", 0.0585, 0.9465, 0.3834], ["Al", 0.8449, 0.8018, 0.1561], ["O", 0.4191, 0.7308, 0.632], ["O", 0.6833, 0.1569, 0.2068], ["O", 0.5859, 0.3182, 0.3638], ["Al", 0.7194, 0.9866, 0.4889], ["Al", 0.414, 0.5804, 0.5815], ["Al", 0.8983, 0.1766, 0.8512], ["Al", 0.3206, 0.598, 0.044], ["Al", 0.9147, 0.9983, 0.6566], ["Al", 0.2525, 0.009, 0.6379], ["O", 0.8513, 0.3088, 0.3593], ["O", 0.0822, 0.5243, 0.6697], ["Al", 0.7289, 0.5144, 0.5334], ["Al", 0.0566, 0.0972, 0.3533], ["Al", 0.3304, 0.1798, 0.2638], ["O", 0.3874, 0.8129, 0.343], ["O", 0.8577, 0.7628, 0.3039], ["O", 0.7164, 0.3536, 0.5632], ["O", 0.6735, 0.7961, 0.6979], ["O", 0.5361, 0.4453, 0.7835], ["O", 0.1577, 0.2887, 0.6819], ["O", 0.8669, 0.8813, 0.5477], ["O", 0.4797, 0.8428, 0.8112], ["O", 0.6188, 0.7164, 0.2539], ["O", 0.5242, 0.0064, 0.6705], ["O", 0.5661, 0.2764, 0.0048], ["O", 0.9081, 0.4904, 0.51], ["O", 0.3536, 0.2959, 0.36], ["Ho", 0.6076, 0.598, 0.0723], ["Al", 0.6574, 0.2888, 0.1321], ["O", 0.9808, 0.912, 0.7669], ["Al", 0.6018, 0.1815, 0.8894], ["Al", 0.425, 0.0024, 0.7929], ["Al", 0.4091, 0.3197, 0.0128], ["O", 0.2433, 0.4728, 0.1463], ["O", 0.0328, 0.3031, 0.0887], ["Ho", 0.2681, 0.4661, 0.3392], ["Al", 0.1928, 0.4325, 0.6207], ["O", 0.323, 0.9467, 0.5194], ["O", 0.9342, 0.6896, 0.6613], ["O", 0.9796, 0.5137, 0.0504], ["O", 0.1373, 0.422, 0.4788], ["O", 0.1475, 0.9603, 0.0454], ["O", 0.9383, 0.1531, 0.7067], ["O", 0.0306, 0.2127, 0.4637], ["O", 0.4925, 0.2472, 0.5769], ["O", 0.2874, 0.9207, 0.7607], ["Al", 0.6287, 0.7996, 0.8465], ["Al", 0.0896, 0.975, 0.8871], ["O", 0.4383, 0.6803, 0.1135], ["O", 0.0352, 0.4057, 0.2765], ["Al", 0.3844, 0.4817, 0.8335], ["O", 0.4229, 0.4781, 0.9944], ["Al", 0.7987, 0.0597, 0.2363], ["O", 0.1826, 0.1311, 0.2666], ["Al", 0.731, 0.6761, 0.3519], ["Al", 0.3137, 0.7607, 0.7698], ["Al", 0.889, 0.3908, 0.9999], ["Al", 0.6138, 0.1322, 0.634], ["O", 0.9353, 0.3243, 0.8716], ["O", 0.708, 0.5218, 0.3708], ["O", 0.1, 0.0384, 0.6075], ["O", 0.7534, 0.1361, 0.9196], ["O", 0.1611, 0.123, 0.8789], ["Al", 0.5325, 0.8514, 0.6396], ["Ho", 0.2278, 0.7755, 0.4884], ["O", 0.2026, 0.685, 0.0888], ["Al", 0.46, 0.7048, 0.2613], ["Al", 0.4382, 0.9408, 0.4135], ["O", 0.5781, 0.8987, 0.4882]]}, "run_times": ["r²SCAN and HSE06 on the channel's crystal in our DFT code (8 atoms): 26 s on 16 vCPUs (Intel Xeon).", "melt and quench of the insulator on the channel with PET-MAD, 10 runs (234 atoms): 1,118 to 1,549 s each on 16 vCPUs (AMD EPYC).", "r²SCAN relaxation of the stack in our DFT code, 10 runs (234 atoms): 147 to 346 s each on 16 vCPUs (Intel Xeon).", "melt, quench and vibrations of the glass with PET-MAD, on its energy's gradient, 6 runs (120 atoms): 3,634 to 5,535 s each on 4 vCPUs (AMD EPYC).", "r²SCAN relaxation of the glass in our DFT code, 6 runs (120 atoms): 123 to 240 s each on 16 vCPUs (AMD EPYC).", "levels of the glass in our DFT code, once with HSE06 and twice with dielectric-dependent PBE0, 6 runs (120 atoms): 169 to 251 s each on 16 vCPUs (AMD EPYC, Intel Xeon)."]}